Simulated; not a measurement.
{"formula": "Ti5Ru6In", "space_group": "Immm", "property": "optical response and colour of a metal", "method": {"name": "r²SCAN", "program": "dft", "known_error": "In our tests on 21 metals, its reflectance near 633 nm missed the measured one by 4 percentage points in the median, but by 19 to 28 in copper, TiN and AuAl₂, and in an earlier test by 38 in VN."}, "notes": ["The spectrum is that of independent particles, without local fields or spin–orbit coupling. The free electrons' damping isn't calculated, but taken as 0.1 eV. The transitions between bands are smeared by 0.1 eV, and their lifetimes, which would smooth peaks and dips, are left out.", "A reflectance is a flat surface's at normal incidence, and the colour is that of its mirror reflection in daylight. They and ε are means over polarisations. The film is free-standing and has that mean ε, and the sunlight is AM1.5G. The sphere is far smaller than the wavelength, and a value for a range is a mean over photon energy.", "The lowest plasmon is taken as the first energy at which ε₁ rises through zero with an ε₂ under 2, or under 5 if that zero is sharp. The strongest peak of energy loss can lie far higher. Over 8 eV ε₁ often grazes zero, so the plasmon can be many eV wide, and another zero could have counted. Its energy hasn't been tested against measurement."], "structure": {"cell": {"a": 4.367, "b": 6.202, "c": 13.057}, "sites": [["Ti", "2a", 0, 0, 0], ["Ti", "4i", 0, 0, 0.337], ["Ti", "4j", 0.5, 0, 0.168], ["Ru", "4h", 0, 0.2636, 0.5], ["Ru", "8l", 0, 0.2434, 0.1713], ["In", "2d", 0.5, 0, 0.5]], "relaxed_in": "r²SCAN", "starting_structure": "a guess, made by putting other elements into another crystal's structure, and relaxing or resizing it with learned potentials"}, "values": {"unscreened_plasma_energy_of_free_electrons_eV": 3.45, "least_unscreened_plasma_energy_over_polarisations_eV": 3.23, "polarisation_of_plasmon_and_onset": "along b", "lowest_plasmon_eV": 12.65, "interband_onset_eV": null, "reflectance_percent": {"450 nm": 60, "550 nm": 59, "633 nm": 58, "650 nm": 57}, "permittivity_at_633_nm": {"ε1": 22, "ε2": 34}, "interband_ε2": {"0.5 eV": 32, "0.75 eV": 15, "1 eV": 7.7, "1.25 eV": 18, "1.5 eV": 33, "2 eV": 35, "3 eV": 28, "5 eV": 12}, "colour_CIELAB": {"L*": 81, "a*": -1, "b*": -1, "C*": 1}, "sunlight_absorbed_by_an_opaque_piece_percent": 44, "daylight_through_a_10_nm_film_percent": 11, "width_of_hyperbolic_range_eV": 0.0, "absorption_of_a_small_sphere_in_water_um2_per_um3": {"400 to 700 nm": 6.9, "700 to 1350 nm": 2.0}, "mean_interband_ε2_from_800_to_2500_nm": 19}, "ground_state": {"method": "r²SCAN", "program": "dft", "energy_above_hull_meV_per_atom": 3, "magnetic_order": "none"}, "notes_on_the_results": {"notes": ["The free electrons' plasma energy is 3.45 eV (3.4 along a, 3.7 along b and 3.2 along c). The plasmon is given for light polarised along b, where the crystal conducts best. That polarisation's ε₁ first rises through zero at 0.69 eV, but with an ε₂ of 17 that is too damped to count as a plasmon. The lowest zero that is sharp, or has little loss, is the plasmon at 12.65 eV.", "Up to 8 eV, the mean ε₂ of the transitions between bands has a local peak of 36 at 2.2 eV. For light polarised along b, the ε₂ of the transitions between bands is already over 1 at 0.3 eV, the lowest energy that is looked at, so no onset is given. A clear window, in which it stays under 1 just above the plasmon, is looked for only where the plasmon lies under 5 eV.", "Between 0.5 and 5 eV, a small sphere of it in water absorbs with its most prominent peak at 0.77 eV, where its cross-section for each volume is 4.2 μm² per μm³ and ε is 1.8 + 14i for the polarisation that absorbs most. By 5 eV that cross-section has risen further, to 36. The sphere's plasmon needs ε₁ near −3.5 and a small ε₂.", "From 2.84 eV to 2.94 eV, ε₁ is negative for one polarisation and positive for another, and that is the widest of several such stretches. But to count as hyperbolic it has to be larger in size than ε₂ in both, and no such range is 0.05 eV wide. Within that stretch it comes nearest at 2.88 eV, where ε is −0.28 + 31i along a, 2.5 + 28i along b and 1.7 + 30i along c."]}, "run_times": {"this_property": ["r²SCAN single point with independent-particle optics (12 atoms, 320 k-points, 160-point k-mesh for the optics, 195 bands, k·p interpolation between the k-points): 3.5 min on 4 vCPUs (AMD EPYC)."]}}